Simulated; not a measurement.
{"material": "Fm-3m CoSi₂(111) on Ccce AuSn₄(001)", "family": "joints between two conductors", "design": {"substrate": "AuSn4", "film": "CoSi2", "fit": 1}, "method": "One abrupt interface between two stoichiometric slabs in vacuum, at 0 K, with the film strained to the substrate. Indices are on the axes of each space group's standard setting. Each crystal was relaxed beforehand in r²SCAN+rVV10 in VASP. The learned potential PET-MAD ranked its faces and endings, and with D3 chose the arrangement, and but for magnetic metals and some other magnets set the film's thinning and inner displacements and each slab's far face, which DFT holds as they are. r²SCAN+rVV10 in our DFT code (PAW, 480 eV, dipole correction) relaxed up to 6 Å on each side of the interface, and the same atoms of each slab alone, for up to three pairs of endings. The values are those of the pair with the highest work of separation less the cost of its two cuts, which is the potential's less what the bare slabs gain in DFT.", "check_against_measurements": {"summary": "The works were compared with published values for 30 pairs. The 6 pairs of solid elements, whose values rest on estimated surface energies, were 0.27 J/m² off (root mean square), but the 24 of a metal on a carbide, nitride or boride, mostly measured as liquid drops and then raised by 28% (the median by which the solid metals' calculated surface energies exceed their liquids' measured surface tensions), were 1.3 J/m² too high on average, and their differences hardly beat predicting none (1.15 against 1.26 J/m²). The work functions of 41 faces, nearly all of elements, were 0.31 eV off, and 0.11 eV too low on average. Works between other compounds, and the distance, are unchecked. About a fifth of the library was added after this comparison: most of its magnets, ordered alloys and semimetals, every crystal of over 24 atoms, and those with Pr, Nd or a noble gas.", "properties": {"work of separation": {"bar": "missed, with an error in a change of 1.18 J/m², against a bar of 0.45 and 1.44 for predicting no change", "least_change_taken_as_resolved": "1.45 J/m²"}, "contact potential": {"bar": "missed, with an error in a change of 0.41 eV, against a bar of 0.30 and 0.82 for predicting no change", "least_change_taken_as_resolved": "0.45 eV"}}}, "warnings": ["Nothing tests how far the two crystals would react in time, or whether this interface could be grown. Other faces, endings or oxygen contents can give very different values."], "caution": "Some of these results are doubtful; see the notes after them.", "substrate": {"formula": "AuSn4", "space_group": "Ccce", "lattice_lengths_A": [6.533, 11.803, 6.516], "face": "(001)", "cells_in_the_ending": 1, "outer_planes_before_relaxing": "Sn₂, Au at 1.1 Å, Sn₂ at 2.2 Å", "on_the_relaxed_bare_face": "each element's outermost atom lies at a depth of 0.0 Å for Sn and 1.2 Å for Au", "bare_work_function_eV": 4.32}, "film": {"formula": "CoSi2", "space_group": "Fm-3m", "lattice_lengths_A": [5.308, 5.308, 5.308], "face": "(111)", "cells_in_the_ending": 1, "outer_planes_before_relaxing": "Si, Co at 0.8 Å, Si at 1.5 Å", "on_the_relaxed_bare_face": "each element's outermost atom lies at a depth of 0.0 Å for Si and 0.6 Å for Co", "note": "The lattice lengths are the unstrained crystal's, and the bare levels the strained film's.", "bare_work_function_eV": 5.16}, "fit": "3 cells of CoSi₂(111) on 1 of AuSn₄(001), with [11-2] along [100], in 38.6 Å² and 56 atoms; the film is strained by +4.8% and +0.5% in the plane and −1.4% along its normal", "values": {"work_of_separation_J_per_m2": 1.76, "shortest_distance_across_A": 2.57, "contact_potential_eV": 0.84}, "standard_errors": {}, "definitions": {"work_of_separation_J_per_m2": "The energy to part the interface into two relaxed slabs, with the film still strained.", "shortest_distance_across_A": "The shortest distance between an atom of the substrate and one of the film.", "contact_potential_eV": "The film's work function less the substrate's, on the bare faces that join."}, "search": ["the learned potential PET-MAD, with D3's dispersion, relaxed 32 placings, and has a work of separation of 1.66 J/m² for this one", "AuSn₄ ends, before relaxing and in one cell of its face, in Sn₂, Au at 1.1 Å, Sn₂ at 2.2 Å", "CoSi₂ ends, before relaxing and in one cell of its face, in Si, Co at 0.8 Å, Si at 1.5 Å"], "other_endings": [], "bonding": "shortest distance across 2.57 Å (Co–Sn, the film's atom first); contacts within 1.17 times their covalent radii and 0.7 Å of both atoms' shortest: Co–Sn 5.2 per nm² at 2.57 Å, Co–Au 2.6 per nm² at 2.72 Å, Si–Au 5.2 per nm² at 2.76–2.86 Å, Si–Sn 10.4 per nm² at 2.82–2.91 Å", "structure": {"cell_A": [[6.533, 0.0, 0.0], [3.266, 5.901, 0.0], [0.0, 0.0, 38.4]], "symbols": "Sn Sn Au Sn Sn Sn Sn Au Sn Sn Sn Sn Au Sn Sn Sn Sn Au Sn Sn Si Co Si Si Co Si Si Co Si Si Co Si Si Co Si Si Co Si Si Co Si Si Co Si Si Co Si Si Co Si Si Co Si Si Co Si", "substrate_atoms": 20, "positions_from_the_learned_potential_A": [[5.28, 1.39, 7.38], [4.53, 4.51, 7.39], [3.27, 0.01, 8.61], [1.02, 1.56, 9.3], [8.78, 4.35, 9.3], [4.44, 1.58, 10.57], [5.36, 4.33, 10.56], [6.53, 0.0, 11.58], [2.2, 1.55, 12.65], [7.6, 4.36, 12.65], [5.46, 1.55, 13.75], [4.33, 4.36, 13.75], [6.62, 5.81, 14.9], [1.25, 1.72, 15.59], [8.82, 4.35, 15.97], [5.16, 1.26, 17.14], [5.1, 5.3, 17.34], [9.2, 4.87, 18.75], [2.82, 1.83, 18.84], [6.7, 3.34, 18.83], [5.28, 5.4, 31.02], [3.08, 1.46, 30.42], [0.89, 1.46, 29.71], [3.1, 1.46, 28.14], [0.9, 1.46, 27.41], [5.24, 5.39, 26.69], [0.89, 1.45, 25.12], [5.22, 5.39, 24.4], [3.02, 1.45, 23.67], [5.24, 5.38, 22.13], [3.04, 1.42, 21.36], [0.83, 1.43, 20.87], [2.01, 3.43, 31.02], [3.08, 5.39, 30.42], [7.42, 5.4, 29.71], [3.1, 5.39, 28.14], [7.44, 5.39, 27.41], [1.97, 3.43, 26.69], [7.42, 5.39, 25.12], [1.95, 3.42, 24.4], [3.02, 5.4, 23.67], [1.94, 3.42, 22.15], [3.04, 5.4, 21.38], [7.4, 5.38, 20.75], [5.28, 1.46, 31.02], [6.35, 3.43, 30.42], [4.16, 3.43, 29.71], [6.37, 3.43, 28.14], [4.17, 3.42, 27.41], [5.24, 1.46, 26.69], [4.15, 3.43, 25.12], [5.21, 1.46, 24.4], [6.28, 3.42, 23.67], [5.2, 1.46, 22.14], [6.26, 3.42, 21.36], [4.07, 3.46, 20.77]], "relaxed_positions_A": [[5.28, 1.39, 7.38], [4.53, 4.51, 7.39], [3.27, 0.01, 8.61], [1.02, 1.56, 9.3], [8.78, 4.35, 9.3], [4.44, 1.58, 10.57], [5.36, 4.33, 10.56], [6.53, 0.0, 11.58], [2.2, 1.55, 12.65], [7.6, 4.36, 12.65], [5.46, 1.55, 13.75], [4.33, 4.36, 13.75], [6.61, 5.8, 14.87], [1.24, 1.74, 15.59], [8.81, 4.37, 15.93], [5.15, 1.3, 17.17], [5.11, 5.31, 17.34], [9.19, 4.93, 18.75], [2.79, 1.84, 18.87], [6.68, 3.35, 18.86], [5.29, 5.42, 31.05], [3.09, 1.48, 30.45], [0.9, 1.48, 29.74], [3.11, 1.48, 28.17], [0.91, 1.48, 27.44], [5.25, 5.42, 26.72], [0.9, 1.46, 25.13], [5.23, 5.39, 24.43], [3.03, 1.45, 23.7], [5.23, 5.4, 22.16], [3.03, 1.45, 21.4], [0.82, 1.46, 20.88], [2.02, 3.45, 31.05], [3.09, 5.42, 30.45], [7.43, 5.42, 29.74], [3.11, 5.42, 28.17], [7.45, 5.41, 27.44], [1.98, 3.45, 26.72], [7.43, 5.4, 25.13], [1.96, 3.43, 24.43], [3.03, 5.39, 23.69], [1.94, 3.44, 22.17], [3.03, 5.42, 21.4], [7.39, 5.41, 20.78], [5.29, 1.49, 31.05], [6.36, 3.45, 30.45], [4.16, 3.45, 29.74], [6.38, 3.45, 28.17], [4.18, 3.45, 27.44], [5.25, 1.48, 26.72], [4.16, 3.43, 25.13], [5.23, 1.46, 24.43], [6.3, 3.42, 23.7], [5.2, 1.48, 22.16], [6.26, 3.44, 21.39], [4.07, 3.48, 20.78]], "largest_force_eV_per_A": 0.013}, "notes_on_the_results": {"warnings": ["The joined cell has rearranged, moving an atom of Sn in AuSn₄ by 1.4 Å, and another search could end elsewhere."]}, "run_times": ["structure search with the learned potential PET-MAD and D3 (56 atoms): 108 s on 16 vCPUs (Intel Xeon).", "r²SCAN+rVV10 relaxation of a slab in our DFT code, 3 runs (20 to 56 atoms): 42 to 203 s each on 16 vCPUs (AMD EPYC, Intel Xeon).", "r²SCAN+rVV10 single point of a slab in our DFT code, 3 runs (20 to 56 atoms): 43 to 229 s each on 16 vCPUs (Intel Xeon)."]}